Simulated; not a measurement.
{"formula": "Au2CuAl", "space_group": "P4/mmm", "property": "electric field gradients and quadrupole couplings", "method": {"name": "r²SCAN", "program": "dft", "known_error": "These runs use's own PAW data, which differ from the ground state's."}, "notes": ["The gradients are for atoms at rest. Vzz is the tensor's principal value of largest size. A coupling is the size of eQVzz/h, for the isotope's tabulated quadrupole moment Q (Stone, IAEA, INDC(NDS)-0833, 2021).", "Spin–orbit coupling is left out, which can move the gradients at and beside Au. In our tests it moved some heavy elements' by next to nothing, and Bi's in Bi₂Se₃ by over half."], "caution": "Some of these results are doubtful; see the notes after them.", "structure": {"cell": {"a": 4.274, "c": 3.327}, "sites": [["Au", "2e", 0, 0.5, 0.5], ["Cu", "1a", 0, 0, 0], ["Al", "1c", 0.5, 0.5, 0]], "relaxed_in": "r²SCAN", "starting_structure": "a calculated one from the Open Quantum Materials Database"}, "values": {"sites": {"Au": {"Vzz_1e21_V_per_m2": -8.49, "asymmetry": 0.41, "Vzz_axis": "at right angles to c", "isotope": "197Au", "quadrupole_coupling_size_MHz": 112, "highest_NQR_line_MHz": 57.7}, "Cu": {"Vzz_1e21_V_per_m2": -1.0, "asymmetry": 0.0, "isotope": "63Cu", "quadrupole_coupling_size_MHz": 5.33, "highest_NQR_line_MHz": 2.66}, "Al": {"Vzz_1e21_V_per_m2": 0.49, "asymmetry": 0.0, "isotope": "27Al", "quadrupole_coupling_size_MHz": 1.74, "highest_NQR_line_MHz": 0.523}}}, "ground_state": {"method": "r²SCAN", "program": "dft", "energy_above_hull_meV_per_atom": 23, "magnetic_order": "none"}, "notes_on_the_results": {"notes": ["By Löwdin's projections in the DFT code, Au's d orbitals hold 9.67 electrons, and dxy + dx²−y² − (dxz + dyz)/2 − dz² is −0.07, with z along the axis of Vzz. These counts move charge from anions to cations, so they compare only between sites with like neighbours, and to about 0.03 electron. A positive imbalance makes Vzz more positive, but uneven p orbitals, which aren't counted, often outweigh it.", "The gradient at Au is less sure than the known error says. Those of linear gold(I) were 11 to 38% too small, and those of square-planar gold(III) up to 1.9 mm/s off, most of all where the measured one is near zero.", "At Cu and Al, a coarser mesh of k-points may change the gradient by up to a quarter, or by 0.04 × 10²¹ V/m² where it is small.", "The remaining notes are on the crystal's structure and ground state.", "The crystal lies 23 meV per atom above another structure of this formula, one from the Materials Project in space group Fm-3m."]}, "run_times": {"this_property": ["r²SCAN single point with electric field gradients (4 atoms, 16,224 k-points): 70 s on 4 vCPUs (Intel Xeon).", "r²SCAN single point with electric field gradients on a coarser k-mesh as a check (4 atoms, 6,272 k-points): 16 s on 4 vCPUs (Intel Xeon).", "r²SCAN single point (4 atoms, 3,328 k-points): 36 s on 4 vCPUs (Intel Xeon).", "Together these used 8.1 vCPU-minutes."]}}